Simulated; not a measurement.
{"series": "Zr in place of Ni at the grain boundaries of NiAl (CsCl type)", "what_changes": "the boundary", "about": "These values are gathered from the members' own records, and the series may have further members that aren't given here. A pair of members is compared in the methods that have both. The methods disagree on it if two put it in opposite orders, each by more than any stated margin, and it's otherwise too close to tell if one is within that margin. Signs are counted likewise. A percentage is null where the mean size is within the margin. Agreement between methods doesn't show that they're right.", "quantities": [{"quantity": "segregation energy, in eV: the guest's lowest form at the boundary less its lowest in the bulk, so negative where it's bound", "methods_and_checks": ["r²SCAN relaxations, from a learned potential's search, with the other methods as single points on those structures, scaled to their own lattices. They're at 0 K, with one guest in a small periodic cell. A guest is kept to its named sort of site, in the bulk too, though it may prefer another. In our tests on 6 cases in conducting compounds, twice the area moved the lowest segregation energy by 0.03 eV on average (3% of the mean size, and at most 0.05 eV), and the change in the work of separation by 0.02 eV on average (2% of the mean size, and at most 0.03 eV). Harder searches on other potentials found a form over 0.05 eV lower, in the bulk or at the boundary, in 1 of 20 random cases, and on the faces in 1 of 20. The wider cells were of NiAl, RuAl and TiN, the searches were in those, ZrN and TaN, and neither had a silicide or an antisite. Too few measurements could be compared to pass or fail our segregation energies in conducting compounds. Against the only one, a loosely measured free energy in NiAl, r²SCAN bound the guest too strongly, by 438% of the measured size."], "members": [{"member": "Σ3 (112)[1-10] symmetric tilt boundary", "r²SCAN": -0.97, "PBEsol": -0.93, "RPBE": -0.85}, {"member": "Σ3 (111)[1-10] symmetric tilt boundary", "r²SCAN": -0.94, "PBEsol": -0.82, "RPBE": -0.8}, {"member": "Σ5 (210)[001] symmetric tilt boundary", "note": "A form at the boundary that relaxed about 1.3 eV lower isn't counted, since in it the guest or a host's atom moved to the other element's site.", "r²SCAN": -1.64, "PBEsol": -1.49, "RPBE": -1.35}, {"member": "Σ9 (221)[1-10] symmetric tilt boundary", "note": "A form at the boundary that relaxed about 0.3 eV lower isn't counted, since in it the guest or a host's atom moved to the other element's site.", "r²SCAN": -1.63, "PBEsol": -1.5, "RPBE": -1.4}, {"member": "Σ5 (310)[001] symmetric tilt boundary", "r²SCAN": -2.67, "PBEsol": -2.46, "RPBE": -2.26}], "agreement": {"margin": 0.05, "all methods": {"on_each_member's_sign": {"agree": 5, "disagree": 0}, "on_each_pair's_order": {"agree": 8, "disagree": 0, "too_close_to_tell": 2}}, "PBEsol against r²SCAN": {"on_each_member's_sign": {"agree": 5, "disagree": 0}, "on_each_pair's_order": {"agree": 8, "disagree": 0, "too_close_to_tell": 2}, "mean_difference": 0.13, "mean_absolute_difference_as_percent_of_the_mean_size": 8.3, "mean_absolute_difference_in_changes_between_members_as_percent_of_their_mean_size": 9.0}, "RPBE against r²SCAN": {"on_each_member's_sign": {"agree": 5, "disagree": 0}, "on_each_pair's_order": {"agree": 8, "disagree": 0, "too_close_to_tell": 2}, "mean_difference": 0.238, "mean_absolute_difference_as_percent_of_the_mean_size": 15.2, "mean_absolute_difference_in_changes_between_members_as_percent_of_their_mean_size": 17.7}}}, {"quantity": "change in the ideal work of separation, in eV for each guest, when the boundary is parted into two free faces, with the guest in its lowest form on or just under either face", "methods_and_checks": ["r²SCAN relaxations, from a learned potential's search, with the other methods as single points on those structures, scaled to their own lattices. They're at 0 K, with one guest in a small periodic cell. A guest is kept to its named sort of site, in the bulk too, though it may prefer another. In our tests on 6 cases in conducting compounds, twice the area moved the lowest segregation energy by 0.03 eV on average (3% of the mean size, and at most 0.05 eV), and the change in the work of separation by 0.02 eV on average (2% of the mean size, and at most 0.03 eV). Harder searches on other potentials found a form over 0.05 eV lower, in the bulk or at the boundary, in 1 of 20 random cases, and on the faces in 1 of 20. The wider cells were of NiAl, RuAl and TiN, the searches were in those, ZrN and TaN, and neither had a silicide or an antisite. Too few measurements could be compared to pass or fail our changes to cohesion in conducting compounds. r²SCAN had the right sign for 0 of 2 guests that mechanical tests find to strengthen NiAl's boundaries, or for 2 of 2 with the guest left where the cut finds it. No other compound was checked."], "members": [{"member": "Σ3 (112)[1-10] symmetric tilt boundary", "r²SCAN": -1.66, "PBEsol": -1.43, "RPBE": -1.03}, {"member": "Σ3 (111)[1-10] symmetric tilt boundary", "note": "So its faces are metastable, and the value of a guest that disturbs them is unsure by up to about 0.7 eV.", "r²SCAN": -1.7, "PBEsol": -1.62, "RPBE": -1.17}, {"member": "Σ5 (210)[001] symmetric tilt boundary", "note": "A form at the boundary that relaxed about 1.3 eV lower isn't counted, since in it the guest or a host's atom moved to the other element's site. In r²SCAN, on the faces, the cell without the guest is magnetic, which may be an artefact.", "r²SCAN": -1.77, "PBEsol": -1.62, "RPBE": -1.27}, {"member": "Σ9 (221)[1-10] symmetric tilt boundary", "note": "A form at the boundary that relaxed about 0.3 eV lower isn't counted, since in it the guest or a host's atom moved to the other element's site. A form that counts on the faces moves three or more of the host's atoms by over 0.6 Å in this narrow cell, so its energy may depend on the coverage. ", "r²SCAN": -1.81, "PBEsol": -1.7, "RPBE": -1.17}, {"member": "Σ5 (310)[001] symmetric tilt boundary", "note": "In r²SCAN, on the faces, the cell without the guest is magnetic, which may be an artefact.", "r²SCAN": -0.67, "PBEsol": -0.58, "RPBE": -0.31}], "agreement": {"margin": 0.05, "all methods": {"on_each_member's_sign": {"agree": 5, "disagree": 0}, "on_each_pair's_order": {"agree": 6, "disagree": 1, "too_close_to_tell": 3}}, "PBEsol against r²SCAN": {"on_each_member's_sign": {"agree": 5, "disagree": 0}, "on_each_pair's_order": {"agree": 7, "disagree": 0, "too_close_to_tell": 3}, "mean_difference": 0.132, "mean_absolute_difference_as_percent_of_the_mean_size": 8.7, "mean_absolute_difference_in_changes_between_members_as_percent_of_their_mean_size": 15.1}, "RPBE against r²SCAN": {"on_each_member's_sign": {"agree": 5, "disagree": 0}, "on_each_pair's_order": {"agree": 7, "disagree": 0, "too_close_to_tell": 3}, "mean_difference": 0.532, "mean_absolute_difference_as_percent_of_the_mean_size": 35.0, "mean_absolute_difference_in_changes_between_members_as_percent_of_their_mean_size": 28.9}}}]}